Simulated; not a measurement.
{"material": "amorphous HfO₂", "defect": "Pd in place of Hf", "method": "These results are calculated by density functional theory, in the hybrid HSE06 unless a key names another functional. The film is modelled by 6 periodic cells, with no surface, which were chosen from 12 for a low energy and a wide gap. First the learned potential PET-MAD-S 1.6 quenched them from the melt at about 70 K/ps, with springs to keep hot anions from pairing. r²SCAN then aged each by keeping whichever of over 100 local disturbances lowered it, and r²SCAN+rVV10 relaxed it to zero stress. Plain r²SCAN then relaxed its atoms once more. Each site is a random Hf atom of a cell. The film only relaxes about the defect, and isn't melted or annealed with it, so an impurity that was there during growth may be bonded otherwise. Our plane-wave PAW DFT code relaxed each charge at fixed volume and spin, first in r²SCAN (500 eV) from distorted starts and from the neighbouring charges' structures, and then in HSE06 (450 eV) from the best of those, and at some sites also from the bond that two holes make in the cell with nothing added, at Γ. Spin–orbit coupling and zero-point motion are left out. Charged cells have Kumagai and Oba's correction, and vertical levels that of Gake et al., both in our own code, with the film's dielectric constants from perturbation theory in r²SCAN, at Γ in one to three of its cells. A carrier that is trapped away from the defect gets a point charge of its own, even in a neutral cell. Where such a neutral has one pair and no spin, the defect's point charge is shifted by the dipole of the ions' moves. With a distant carrier the correction is rough, and can be off by more than the error stated below.", "known_error": "In our tests, mostly on vacancies, H and main-group guests in oxides and nitrides, a site's thermodynamic level in HSE06 moved by 0.05 eV in VASP at the same structures (root mean square), by 0.2 in a cell four times as large, and by 0.2 with 60% more starts, which moved a mean of six sites by 0.1. Most hardly moved, and a few by 1 eV or more. Those starts moved HSE06's vertical levels by 0.4 eV, and formation energies in both HSE06 and r²SCAN by 0.2, apart from two sites in Si₃N₄. Where we compared them, HSE06's gaps of such cells lay from about 1.5 eV under measured ones (SiO₂ and AlN) to about 1 over (Nb₂O₅), so whether a level near an edge is in a real film's gap isn't settled.", "check_against_measurements": "In HSE06, eleven vertical levels in amorphous oxides were 0.9 eV from measured absorption, photoemission and detrapping energies (root mean square), which misses our bar of 0.6, though an absorption also has the attraction that these leave out. The error in a change was 1.2 eV, against 2.1 for predicting none. HSE06's thermodynamic levels in two silicate glasses failed against redox potentials in melts: under 80% of pairs were in order, and changes were worse than predicting none. A melt compensates each charge and these cells don't, and the errors follow the defect's charge, by about 1 eV for each unit.", "definitions": "A level is the Fermi level at which two relaxed charges are equal in energy, whatever barrier lies between them. A vertical level keeps the atoms of its first charge, and has no attraction between electron and hole. Each method's edges are its own highest filled and lowest empty levels of the same cell with nothing added. They can be tail states, and they and the film's own traps can lie on the miscoordinated atoms that a fast quench leaves. U is the level at which a charge gains an electron less that at which it loses one. It is given only at sites where every carrier is on or beside the defect, and the spin on the Pd changes in both steps with no bond between anions made or broken, so its mean needn't be the difference of the mean levels. A carrier counts as spread if under about half of it lies in a sphere of 15 atoms' volume. So small a cell can't hold a shallow, hydrogen-like state. A state with no unpaired electron is spin-restricted. Some vertical levels' final states were also tried with two unpaired electrons, of parallel or opposed spins, and the lowest that is on or beside the defect counts. Each method has its own state of each charge, which is the lowest that it found before any correction, except that one with a spread carrier has to be 0.7 eV lower to count, and one with a carrier trapped elsewhere 0.5 eV. Charges that weren't tried can be lower, as the film itself can trap further carriers. A bond is any contact within 0.45 Å of the covalent radii's sum that no third atom bridges at over 80°. But two cations, or two anions, that have two N or O neighbours in common count as bonded only if they share a filled orbital near the gap. Formation energies have the Fermi level at the method's own valence edge, and exchange atoms with fcc Pd and hcp Hf. They leave out what the glass itself gained, where undoing the defect shows a gain. If the Pd held all the change, its formal valence would be the charge plus 4. An atom's spin or share is that in its Voronoi cell. Where a state lists contacts between the film's cations, two that have an N or O neighbour in common appear only if they share a filled orbital near the gap. A real bond can be missing from that list.", "charges_tried": ["+1", "0", "−1", "−2", "−3", "−4"], "site": "1 of 6", "place_angstrom": [0.2, 3.37, 9.79], "bonds_of_the_Hf_that_was_there_in_r2scan": "O at 2.08, O at 2.11, O at 2.12, O at 2.13, O at 2.17, O at 2.26, O at 2.38, O at 2.56 Å", "the_host_cells_atoms_by_number_of_bonds_in_r2scan": {"Hf": {"6": 14, "7": 14, "8": 8}, "O": {"2": 1, "3": 41, "4": 29, "5": 1}}, "structure_before_relaxing_made_from_the_r2scan_host": {"lattice_angstrom": [[10.566, 0.143, -0.157], [0.142, 10.863, -0.103], [-0.16, -0.101, 11.085]], "positions_angstrom": {"Hf1": [2.83, 9.88, 4.2], "Hf2": [1.1, 7.46, 5.82], "Hf3": [1.39, 3.92, 6.67], "Hf4": [3.85, 0.9, 6.82], "Hf5": [7.63, 8.93, 0.02], "Hf6": [0.51, 0.97, 2.54], "Hf7": [5.43, 5.91, 0.82], "Hf8": [6.88, 2.79, 9.57], "Hf9": [7.76, 5.95, 9.0], "Hf10": [4.7, 8.28, 9.58], "Hf11": [6.27, 1.46, 5.02], "Hf12": [2.4, 4.17, 1.29], "Hf13": [4.3, 10.54, 1.34], "Hf14": [9.91, 8.02, 3.05], "Hf15": [9.15, 10.54, 5.29], "Hf16": [3.37, 2.3, 9.87], "Hf17": [4.66, 7.24, 6.59], "Hf18": [7.89, 0.35, 2.36], "Hf19": [9.37, 0.56, 10.02], "Hf20": [6.86, 10.21, 8.13], "Hf21": [10.09, 8.23, 8.78], "Hf22": [8.76, 3.55, 6.16], "Hf23": [6.33, 8.5, 3.11], "Hf24": [0.06, 4.59, 3.46], "Hf25": [2.98, 2.38, 4.25], "Hf26": [1.3, 10.69, 7.79], "Hf27": [5.25, 2.62, 1.64], "Hf28": [8.43, 3.65, 1.19], "Hf29": [0.07, 6.25, 0.44], "Hf30": [7.87, 7.48, 5.91], "Hf31": [2.57, 5.91, 9.0], "Hf32": [5.49, 4.24, 6.86], "Hf33": [1.37, 9.25, 11.39], "Hf34": [6.95, 5.21, 3.91], "Hf35": [3.57, 5.76, 3.68], "O36": [3.37, 9.23, 10.92], "O37": [9.57, 8.49, 5.09], "O38": [4.22, 0.54, 4.81], "O39": [8.63, 4.25, 3.15], "O40": [2.27, 2.12, 6.36], "O41": [9.65, 5.28, 9.69], "O42": [1.65, 5.54, 2.61], "O43": [7.63, 1.1, 8.89], "O44": [7.4, 4.0, 7.93], "O45": [3.64, 5.94, 1.58], "O46": [0.39, 12.24, 8.94], "O47": [6.81, 3.52, 5.24], "O48": [5.11, 5.43, 5.17], "O49": [10.19, 3.73, 7.6], "O50": [8.99, 2.66, 10.37], "O51": [10.46, 3.65, 5.08], "O52": [4.62, 2.68, 5.79], "O53": [3.1, 7.26, 5.18], "O54": [4.35, 1.15, 11.2], "O55": [5.33, 8.9, 7.7], "O56": [0.48, 11.11, 0.58], "O57": [2.15, -0.59, 2.12], "O58": [1.9, 2.61, -0.04], "O59": [2.14, 3.74, 8.69], "O60": [1.23, 8.68, 4.12], "O61": [7.28, 10.46, 4.15], "O62": [7.04, 4.73, 10.56], "O63": [3.84, 1.41, 2.5], "O64": [6.16, 7.8, 1.01], "O65": [2.97, 0.69, 8.67], "O66": [1.38, 2.88, 2.81], "O67": [6.01, 9.84, 10.01], "O68": [10.43, 4.32, 0.96], "O69": [8.49, 10.78, 0.35], "O70": [8.93, 7.05, 7.67], "O71": [0.64, 8.7, 7.35], "O72": [0.51, 8.13, 1.46], "O73": [8.61, 9.6, 9.19], "O74": [5.5, 6.5, 3.01], "O75": [8.98, 7.48, 10.52], "O76": [10.68, 6.4, 4.44], "O77": [6.57, 1.85, 3.04], "O78": [4.28, 3.85, 0.23], "O79": [2.4, 4.37, 4.91], "O80": [1.57, 5.08, 10.73], "O81": [3.95, 5.31, 7.51], "O82": [3.97, 3.81, 2.96], "O83": [7.83, 7.12, 3.82], "O84": [8.25, 5.44, 5.61], "O85": [5.99, 8.08, 5.23], "O86": [9.84, 10.76, 3.3], "O87": [0.06, 11.17, 6.43], "O88": [6.11, -0.6, 1.78], "O89": [9.62, 6.34, 2.04], "O90": [6.39, 6.3, 7.3], "O91": [4.21, 6.37, 10.19], "O92": [3.28, 7.69, 8.19], "O93": [6.61, 7.43, 9.67], "O94": [6.91, 2.36, 0.45], "O95": [5.85, 0.65, 6.95], "O96": [9.22, 1.97, 2.02], "O97": [1.09, 7.4, 10.07], "O98": [8.2, 1.56, 5.74], "O99": [6.47, 4.42, 1.95], "O100": [8.0, 9.49, 6.66], "O101": [0.52, 9.84, 9.56], "O102": [8.29, 8.94, 2.13], "O103": [1.32, 5.94, 7.26], "O104": [1.69, 0.76, 4.18], "O105": [2.78, 10.13, 6.31], "O106": [4.37, 9.18, 3.05], "O107": [5.03, 2.86, 8.65], "Pd108": [0.2, 3.37, 9.79]}}, "gap_in_hse06_ev": 5.63, "gap_in_r2scan_ev": 4.49, "levels": [{"charges": "+1/0", "above_valence_edge_in_hse06_ev": 1.73, "below_conduction_edge_in_hse06_ev": 3.91, "above_valence_edge_in_r2scan_ev": 0.57, "notes_on_hse06": ["Here a carrier lies mainly on the film's atoms beyond the defect's first neighbours at charge +1, in a trap that the film has anyway or that the defect made."]}, {"charges": "0/−1", "above_valence_edge_in_hse06_ev": 1.93, "below_conduction_edge_in_hse06_ev": 3.71, "above_valence_edge_in_r2scan_ev": 1.38}, {"charges": "−1/−2", "above_valence_edge_in_hse06_ev": 2.35, "below_conduction_edge_in_hse06_ev": 3.28, "above_valence_edge_in_r2scan_ev": 1.83}, {"charges": "−2/−3", "above_valence_edge_in_hse06_ev": 3.83, "below_conduction_edge_in_hse06_ev": 1.8, "above_valence_edge_in_r2scan_ev": 3.06}, {"charges": "−3/−4", "above_valence_edge_in_hse06_ev": 4.5, "below_conduction_edge_in_hse06_ev": 1.14, "above_valence_edge_in_r2scan_ev": 3.51}], "vertical_levels": [{"from_charge": "0", "to_charge": "−1", "above_valence_edge_in_hse06_ev": 3.42, "below_conduction_edge_in_hse06_ev": 2.22}, {"from_charge": "−1", "to_charge": "0", "above_valence_edge_in_hse06_ev": 0.69, "below_conduction_edge_in_hse06_ev": 4.94}, {"from_charge": "−1", "to_charge": "−2", "above_valence_edge_in_hse06_ev": 3.93, "below_conduction_edge_in_hse06_ev": 1.7}, {"from_charge": "−2", "to_charge": "−1", "above_valence_edge_in_hse06_ev": 0.88, "below_conduction_edge_in_hse06_ev": 4.76}, {"from_charge": "−2", "to_charge": "−3", "above_valence_edge_in_hse06_ev": 5.74, "below_conduction_edge_in_hse06_ev": -0.1, "notes_on_hse06": ["Here it lies within the conduction band."]}, {"from_charge": "−3", "to_charge": "−2", "above_valence_edge_in_hse06_ev": 2.43, "below_conduction_edge_in_hse06_ev": 3.2}, {"from_charge": "−3", "to_charge": "−4", "above_valence_edge_in_hse06_ev": 6.31, "below_conduction_edge_in_hse06_ev": -0.68, "notes_on_hse06": ["Here it lies within the conduction band."]}, {"from_charge": "−4", "to_charge": "−3", "above_valence_edge_in_hse06_ev": 2.65, "below_conduction_edge_in_hse06_ev": 2.98}], "u_by_charge_in_hse06_ev": {"−1": 0.42, "−2": 1.48, "−3": 0.67}, "states_in_hse06": [{"charge": "+1", "unpaired_electrons": 1, "carriers": "some trapped elsewhere in the film", "lowest_of_the_charges_tried_at_fermi_levels": "below 1.73 eV", "formation_energy_in_r2scan_ev": 10.77, "correction_included_in_hse06_ev": 0.05, "bonds_of_the_added_Pd": "O at 2.01, O at 2.04, O at 2.06, O at 2.08, O at 2.11 Å", "new_bonds_between_anions": ["O45–O74 at 1.44 Å"], "atoms_with_most_spin": [{"atom": "Pd108", "spin": 0.63}, {"atom": "O46", "spin": 0.23, "from_the_added_atom_angstrom": 2.1, "bonds": "Hf at 2.05, Hf at 2.05, Pd at 2.08 Å"}], "trapped_pairs": [{"what": "two holes, in a new bond", "mainly_on": [{"atom": "O45", "from_the_added_atom_angstrom": 6.1, "bonds": "O at 1.44, Hf at 2.17, Hf at 2.18 Å"}, {"atom": "O74", "from_the_added_atom_angstrom": 7.4, "bonds": "O at 1.44, Hf at 2.10, Hf at 2.31, Hf at 2.41 Å"}]}], "other_minima": [{"uncorrected_energy_over_this_in_hse06_ev": 0.56, "unpaired_electrons": 1}, {"uncorrected_energy_over_this_in_hse06_ev": 1.05, "unpaired_electrons": 1, "carriers": "on or beside the defect"}, {"uncorrected_energy_over_this_in_hse06_ev": 1.18, "unpaired_electrons": 1, "carriers": "on or beside the defect"}], "unpaired_electrons_tried_in_either_method": [1, 3, 5], "starts": {"HSE06": 4, "r²SCAN": 20}, "largest_force_ev_per_angstrom": 0.028, "relaxed_positions_of_atoms_that_moved_over_0.15_angstrom": {"Hf5": [7.75, 8.97, 0.13], "Hf7": [5.84, 5.97, 0.42], "Hf9": [7.76, 5.86, 8.81], "Hf12": [2.29, 3.95, 1.25], "Hf14": [10.05, 8.13, 3.04], "Hf21": [10.05, 8.07, 8.93], "Hf26": [1.31, 10.53, 7.78], "Hf29": [0.25, 6.32, 0.55], "Hf35": [3.44, 5.71, 3.8], "O41": [9.56, 6.03, 9.74], "O42": [1.81, 5.51, 2.5], "O45": [4.35, 6.39, 1.95], "O46": [0.27, 12.02, 8.71], "O58": [1.8, 2.49, -0.1], "O60": [1.23, 8.76, 4.26], "O62": [7.16, 4.67, 10.49], "O64": [6.45, 7.69, 1.21], "O70": [8.81, 7.14, 7.63], "O71": [0.58, 8.59, 7.44], "O72": [0.97, 7.99, 1.71], "O74": [5.2, 6.62, 3.09], "O75": [9.5, 8.15, 10.99], "O80": [1.71, 5.14, 10.86], "O83": [7.61, 7.06, 3.8], "O87": [0.18, 10.98, 6.31], "O93": [6.66, 7.16, 9.91], "O97": [1.26, 7.39, 10.1], "O99": [6.48, 4.57, 1.88], "O102": [8.36, 9.06, 2.23], "Pd108": [0.34, 3.1, 9.55]}}, {"charge": "0", "unpaired_electrons": 0, "carriers": "on or beside the defect", "lowest_of_the_charges_tried_at_fermi_levels": "above 1.73 eV and below 1.93 eV", "formation_energy_in_r2scan_ev": 11.34, "bonds_of_the_added_Pd": "O at 1.93, O at 1.96, O at 2.01, O at 2.06, O at 2.07, O at 2.18 Å", "other_minima": [{"uncorrected_energy_over_this_in_hse06_ev": 0.49, "unpaired_electrons": 0, "carriers": "some trapped elsewhere in the film"}, {"uncorrected_energy_over_this_in_hse06_ev": 0.93, "unpaired_electrons": 2}], "unpaired_electrons_tried_in_either_method": [0, 2, 4], "starts": {"HSE06": 4, "r²SCAN": 16}, "largest_force_ev_per_angstrom": 0.014, "relaxed_positions_of_atoms_that_moved_over_0.15_angstrom": {"O41": [9.85, 5.22, 9.67], "O58": [1.77, 2.72, -0.06], "O59": [1.96, 3.77, 8.73], "O68": [10.44, 4.37, 1.11], "O80": [1.74, 5.3, 10.9], "Pd108": [0.15, 3.22, 9.53]}}, {"charge": "−1", "unpaired_electrons": 1, "carriers": "on or beside the defect", "lowest_of_the_charges_tried_at_fermi_levels": "above 1.93 eV and below 2.35 eV", "formation_energy_in_r2scan_ev": 12.73, "correction_included_in_hse06_ev": 0.21, "bonds_of_the_added_Pd": "O at 2.02, O at 2.04, O at 2.06, O at 2.10, O at 2.12 Å", "atoms_with_most_spin": [{"atom": "Pd108", "spin": 0.63}, {"atom": "O46", "spin": 0.22, "from_the_added_atom_angstrom": 2.1, "bonds": "Hf at 2.04, Hf at 2.05, Pd at 2.10 Å"}], "other_minima": [{"uncorrected_energy_over_this_in_hse06_ev": 0.96, "unpaired_electrons": 3}], "unpaired_electrons_tried_in_either_method": [1, 3], "starts": {"HSE06": 2, "r²SCAN": 15}, "largest_force_ev_per_angstrom": 0.025, "relaxed_positions_of_atoms_that_moved_over_0.15_angstrom": {"Hf21": [10.06, 8.07, 8.91], "Hf26": [1.33, 10.52, 7.78], "Hf29": [0.21, 6.33, 0.54], "O41": [9.58, 6.05, 9.72], "O46": [0.31, 12.03, 8.71], "O62": [7.22, 4.65, 10.5], "O71": [0.63, 8.57, 7.43], "O72": [0.91, 7.98, 1.71], "O75": [9.5, 8.17, 10.95], "O87": [0.18, 10.98, 6.32], "O93": [6.84, 7.38, 9.76], "O97": [1.27, 7.4, 10.09], "Pd108": [0.38, 3.12, 9.56]}}, {"charge": "−2", "unpaired_electrons": 0, "carriers": "on or beside the defect", "lowest_of_the_charges_tried_at_fermi_levels": "above 2.35 eV and below 3.83 eV", "formation_energy_in_r2scan_ev": 14.56, "correction_included_in_hse06_ev": 0.59, "bonds_of_the_added_Pd": "O at 1.94, O at 1.98, O at 1.99, O at 2.03 Å", "other_minima": [{"uncorrected_energy_over_this_in_hse06_ev": 0.12, "unpaired_electrons": 2}], "unpaired_electrons_tried_in_either_method": [0, 2], "starts": {"HSE06": 2, "r²SCAN": 17}, "largest_force_ev_per_angstrom": 0.02, "relaxed_positions_of_atoms_that_moved_over_0.15_angstrom": {"Hf22": [8.82, 3.57, 5.9], "O39": [8.63, 4.2, 3.31], "O41": [9.48, 5.18, 9.74], "O46": [0.11, 12.19, 8.7], "O49": [10.19, 3.97, 7.32], "O50": [8.95, 2.54, 10.65], "O51": [10.59, 3.59, 4.98], "O58": [2.05, 2.49, 0.17], "O59": [2.36, 3.82, 8.64], "O62": [6.87, 4.79, 10.5], "O68": [10.42, 4.32, 1.15], "O80": [1.63, 5.19, 10.84], "O87": [0.14, 11.12, 6.23], "Pd108": [-0.62, 3.2, 9.3]}}, {"charge": "−3", "unpaired_electrons": 1, "carriers": "on or beside the defect", "lowest_of_the_charges_tried_at_fermi_levels": "above 3.83 eV and below 4.50 eV", "formation_energy_in_r2scan_ev": 17.62, "correction_included_in_hse06_ev": 1.15, "bonds_of_the_added_Pd": "O at 2.22, O at 2.26, O at 2.30, O at 2.35 Å", "atoms_with_most_spin": [{"atom": "Pd108", "spin": 0.81}], "other_minima": [{"uncorrected_energy_over_this_in_hse06_ev": 0.27, "unpaired_electrons": 1}], "unpaired_electrons_tried_in_either_method": [1, 3], "starts": {"HSE06": 2, "r²SCAN": 16}, "largest_force_ev_per_angstrom": 0.034, "relaxed_positions_of_atoms_that_moved_over_0.15_angstrom": {"Hf9": [7.77, 5.87, 8.85], "Hf21": [10.07, 8.09, 8.91], "Hf26": [1.25, 10.54, 7.73], "Hf29": [0.23, 6.31, 0.52], "O41": [9.57, 6.07, 9.73], "O46": [-0.06, 11.86, 8.37], "O49": [10.08, 3.92, 7.51], "O58": [2.02, 2.48, 0.16], "O59": [2.32, 3.79, 8.67], "O62": [7.19, 4.68, 10.51], "O72": [0.93, 7.97, 1.69], "O75": [9.54, 8.2, 10.96], "O80": [1.73, 5.18, 10.86], "O87": [0.32, 10.84, 6.05], "O93": [6.87, 7.38, 9.73], "O97": [1.26, 7.4, 10.07], "Pd108": [0.33, 3.19, 9.65]}}, {"charge": "−4", "unpaired_electrons": 0, "carriers": "on or beside the defect", "lowest_of_the_charges_tried_at_fermi_levels": "above 4.50 eV", "formation_energy_in_r2scan_ev": 21.13, "correction_included_in_hse06_ev": 1.89, "bonds_of_the_added_Pd": "O at 2.15, O at 2.16, O at 2.50, Hf at 2.65 Å", "unpaired_electrons_tried_in_either_method": [0, 2], "starts": {"HSE06": 1, "r²SCAN": 15}, "largest_force_ev_per_angstrom": 0.014, "relaxed_positions_of_atoms_that_moved_over_0.15_angstrom": {"Hf9": [7.76, 5.88, 8.85], "Hf21": [10.07, 8.12, 8.9], "Hf29": [0.21, 6.31, 0.51], "O41": [9.54, 6.09, 9.74], "O43": [7.48, 1.05, 8.95], "O46": [-0.3, 11.82, 8.2], "O49": [10.1, 3.95, 7.51], "O56": [0.34, 10.97, 0.62], "O58": [2.07, 2.44, 0.27], "O59": [2.39, 3.84, 8.65], "O69": [8.35, 10.88, 0.3], "O72": [0.93, 7.96, 1.68], "O75": [9.54, 8.22, 10.95], "O80": [1.69, 5.16, 10.83], "O81": [4.08, 5.41, 7.55], "O87": [0.37, 10.81, 5.99], "O93": [6.86, 7.4, 9.71], "O97": [1.25, 7.41, 10.07], "O105": [2.92, 10.05, 6.29], "Pd108": [0.61, 2.28, 9.65]}}]}